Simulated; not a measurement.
{"formula": "Ti2AlC", "space_group": "R3m", "property": "core-level shift in X-ray photoemission", "of": {"line": "Al 2p", "reference": "aluminium, in space group 225"}, "method": {"name": "r²SCAN without spin–orbit coupling, with a core electron lifted to the Fermi level on one atom in a supercell of 64 atoms, and the valence electrons relaxed (ΔSCF). Our own script subtracts the reference crystal's result", "program": "VASP 6.6.1", "known_error": "In our tests on 43 lines of metals it missed the measured shifts by 0.3 eV on average, and Pd's and Pt's in intermetallics were about 0.6 too high."}, "notes": ["A positive shift is a higher binding energy than the reference's. The initial-state part is from the level's depth in the ground state, and the screening part is positive where the hole is screened less well than in the reference. Satellites, vibrations and surfaces are left out.", "The level's depth is from the crystal's own cell, and the screening part from two runs of the supercell with the same settings, with the hole and without. There the hole's atom is a species of its own, and the others may have softer PAW files.", "The reference was calculated at its measured structure."], "caution": "The crystal's structure or ground state is in some doubt; see the notes after the results.", "values": {"binding_energy_from_the_fermi_level_eV": 71.9, "binding_energy_shift_eV": -0.8, "initial_state_part_eV": -0.9, "screening_part_eV": 0.1, "counted_from": "the Fermi level", "reference_counted_from": "the Fermi level"}, "structure": {"cell": {"a": 3.049, "c": 20.66}, "sites": [["Ti", "3a", 0, 0, 0], ["Ti", "3a", 0, 0, 0.2224], ["Al", "3a", 0, 0, 0.4446], ["C", "3a", 0, 0, 0.6119]], "relaxed_in": "r²SCAN", "starting_structure": "a calculated one from the Alexandria database"}, "ground_state": {"method": "r²SCAN", "program": "our DFT code", "energy_above_hull_meV_per_atom": 27, "magnetic_order": "none"}, "notes_on_the_results": {"notes": ["The remaining notes are on the crystal's structure and ground state.", "The crystal lies 27 meV per atom above another structure of this formula, one from the Materials Project in space group P6_3/mmc."]}, "run_times": {"this_property": ["VASP, r²SCAN ground state with its core levels, 2 runs: 12 s (1 atom, 23×23×23 k-mesh) and 1.9 min (4 atoms, 4,624 k-points) on 16 vCPUs.", "VASP, r²SCAN ΔSCF core-level binding energy from a ground state and a core-hole run, 2 runs: 77 s (27 atoms, 4×4×4 k-mesh) and 9.3 min (64 atoms, 32 k-points) on 16 vCPUs.", "Together these used 3.4 vCPU-hours.", "Its runs, timed or not, include those on its reference."]}}